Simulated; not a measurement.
{"formula": "SrCa3Rh", "space_group": "P-1", "property": "plasma frequency and Fermi velocity", "method": {"name": "r²SCAN", "program": "The DFT code and BoltzTraP2 26.3.1", "known_error": "In our tests on 28 metals, its plasma frequencies missed the measured ones by 13% in the median and were mostly too high, most of all in the magnets Fe and FeSn, at 1.7 and 2.6 times the measured."}, "notes": ["BoltzTraP2 interpolated the bands from 2402 irreducible k-points. The sums over the Fermi surface are at 300 K, without spin–orbit coupling. The plasma frequency is Drude's, unscreened. All electrons are taken to have one mean free path λ, which isn't calculated. Correlations that make electrons heavier are left out."], "structure": {"cell": {"a": 6.889, "b": 7.76, "c": 7.909, "alpha": 65.27, "beta": 78.32, "gamma": 69.99}, "sites": [["Sr", "2i", 0.4898, 0.2516, 0.711], ["Ca", "1a", 0, 0, 0], ["Ca", "1c", 0, 0.5, 0], ["Ca", "2i", 0.0399, 0.2652, 0.4876], ["Ca", "2i", 0.4507, 0.7196, 0.811], ["Rh", "2i", 0.2082, 0.5946, 0.2155]], "relaxed_in": "r²SCAN", "starting_structure": "a calculated one from the Alexandria database"}, "values": {"plasma_frequency_eV": 2.54, "rms_fermi_velocity_1e5_m_per_s": 3.78, "resistivity_times_mean_free_path_1e-16_ohm_m2": 30.6, "lowest_plasma_frequency_eV": 2.33, "highest_plasma_frequency_eV": 2.7, "resistivity_times_mean_free_path_along_best_axis_1e-16_ohm_m2": 27.2, "resistivity_times_mean_free_path_along_worst_axis_1e-16_ohm_m2": 36.0}, "ground_state": {"method": "r²SCAN", "program": "dft", "energy_above_hull_meV_per_atom": 37, "magnetic_order": "none"}, "notes_on_the_results": {"notes": ["The plasma frequency is 2.70 eV at 11° from the normal to the ac plane, 2.56 at 13° from [101] and 2.33 at 6° from [10−1], with a root mean square of 2.54. On their own k-mesh, these sums have 0.62 states per eV and atom at the Fermi level.", "The resistivity times λ is 27.2 × 10⁻¹⁶ Ω m² at 18° from the normal to the ac plane, 29.7 at 13° from [111] and 36.0 at 5° from [10−1], with a harmonic mean of 30.6."]}, "run_times": {"this_property": ["r²SCAN single point with band energies, 8 runs (10 atoms, 150 k-points): from 14 s (bands at 110 k-points) to 71 s (bands at 324 k-points) on 16 vCPUs, summing to 5.0 min.", "BoltzTraP2, band interpolation and Boltzmann transport, 4 runs (10 atoms, 6 bands): from 3 s (110 irreducible k-points) to 30 s (2,402 irreducible k-points) on 4 vCPUs (AMD EPYC), summing to 42 s.", "Together these used 83 vCPU-minutes."]}}